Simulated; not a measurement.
{"formula": "Sc2Ni3P4", "space_group": "P-4m2", "property": "electric field gradients and quadrupole couplings", "method": {"name": "r²SCAN", "program": "our DFT code", "known_error": "In our tests on 74 crystals, 83 quadrupole couplings of various elements lay typically 10% from the measured ones, and within 25% four times in five, though small ones can be far off."}, "notes": ["The gradients are for atoms at rest. Vzz is the tensor's principal value of largest size. A coupling is the size of eQVzz/h, for the isotope's tabulated quadrupole moment Q (Stone, IAEA, INDC(NDS)-0833, 2021). A site's number counts its element's sites in the structure's order."], "caution": "Some of these results are doubtful; see the notes after them.", "structure": {"cell": {"a": 3.696, "c": 9.156}, "sites": [["Sc", "2g", 0, 0.5, 0.2598], ["Ni", "1a", 0, 0, 0], ["Ni", "1b", 0.5, 0.5, 0], ["Ni", "1c", 0.5, 0.5, 0.5], ["P", "2g", 0, 0.5, 0.6258], ["P", "2g", 0, 0.5, 0.8664]], "relaxed_in": "r²SCAN", "starting_structure": "a calculated one, made by putting other elements into a structure from the Materials Project or the Crystallography Open Database and relaxing it with the learned potential PET-OMat"}, "values": {"sites": {"Sc": {"Vzz_1e21_V_per_m2": -0.5, "asymmetry": 0.88, "Vzz_axis": "along c", "isotope": "45Sc", "quadrupole_coupling_size_MHz": 2.64, "highest_NQR_line_MHz": 0.518}, "Ni1": {"Vzz_1e21_V_per_m2": 1.5, "asymmetry": 0.0, "isotope": "61Ni", "quadrupole_coupling_size_MHz": 5.86, "highest_NQR_line_MHz": 2.93}, "Ni2": {"Vzz_1e21_V_per_m2": 0.91, "asymmetry": 0.0, "isotope": "61Ni", "quadrupole_coupling_size_MHz": 3.58, "highest_NQR_line_MHz": 1.79}, "Ni3": {"Vzz_1e21_V_per_m2": 0.73, "asymmetry": 0.0, "isotope": "61Ni", "quadrupole_coupling_size_MHz": 2.85, "highest_NQR_line_MHz": 1.43}, "P1": {"Vzz_1e21_V_per_m2": 6.04, "asymmetry": 0.33}, "P2": {"Vzz_1e21_V_per_m2": 4.27, "asymmetry": 0.35}}}, "ground_state": {"method": "r²SCAN", "program": "our DFT code", "energy_above_hull_meV_per_atom": 11, "magnetic_order": "none"}, "notes_on_the_results": {"notes": ["The gradient at Ni1, Ni2 and Ni3 is less sure than the known error says. In our repeats of gradients over 0.3 × 10²¹ V/m² that passed our other checks, our DFT code's and VASP's sizes differed by over a quarter at 17 of 48 sites of Ni and 12 of 44 of Ir, against 4% of all others.", "At Ni1, Ni2, Ni3, P1 and P2, a coarser mesh of k-points may change the gradient by up to a quarter, or by 0.04 × 10²¹ V/m² where it is small.", "Where the asymmetry is near 1, Vzz's sign and axis say little."]}, "run_times": {"this_property": ["Our DFT code, r²SCAN single point with electric field gradients (9 atoms, 3,072 k-points): 30 s on 16 vCPUs (AMD EPYC).", "Our DFT code, r²SCAN single point with electric field gradients (9 atoms, 1,440 k-points): 45 s on 4 vCPUs (AMD EPYC).", "Together these used 11 vCPU-minutes."]}}